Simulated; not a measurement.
{"material": "Pd(001) on NaF(110) (rock salt structure)", "family": "metal films on oxides and halides", "design": {"metal": "Pd(001)", "substrate": "NaF(110)"}, "interface": "Pd(001) on NaF(110) (rock salt structure)", "metal_structure": "fcc", "model": "A clean film on a clean face, at 0 K. It is strained to a common cell with at least six of its atoms to a layer, and never to a smaller one or a multiple of that, even where the two lattices match, so it usually meets the face at many different sites. The work of adhesion is the work to part them, or twice the metal's surface energy if that is less. The contact angle follows from it by the Young–Dupré equation.", "method": "r²SCAN+rVV10 with PAW at 450 eV, in the DFT code. The learned potential PET-MAD searched for the face's reconstruction and the film's placing, and DFT relaxed the lowest that it found, with the ceramic's lower half held and the film's outer layers rigid. There is no dipole correction. Each material's crystal and surface energy, and an insulator's band edges, were calculated once beforehand, and aren't among this design's timed runs.", "check_against_measurements": {"summary": "The work of adhesion was compared with published wetting, mostly read at second hand (Harding 1970, Ogino 1973, Li 1992, Gladkikh 2015, and others). Nearly all is of liquid drops, whose works were divided by 0.78, the median ratio of the liquids' measured tensions to the calculated surface energies. On 46 pairs, changes were 0.73 J/m² off, against 0.84 for predicting none, but changes of substrate alone were no better than predicting none, and Fe, Co and Ni on silica came out about 1 J/m² too low. So the least change is supported only for a change of metal. A single contact angle, fitted to all pairs, does better, at 0.60. Pairs that reacted in the laboratory were left out, though some are allowed here, such as Ti on MgO. The angle was not scored, and the height and the barrier are unchecked. Three pairs that were found later, on Y₂O₃ and BaTiO₃, were missed by 0.4 to 0.6 J/m², and leave those figures nearly as they are. Only 16 of the listed crystals were compared, so the rest are unchecked, as are films of Sb, Bi and compounds.", "properties": {"work of adhesion": {"bar": "missed, with an error in a change of 0.73 J/m² where at most 0.45 was allowed, and 73% of signs right where 80% were needed", "least_change_taken_as_resolved": "0.8 J/m²"}}, "failed": {"a work of adhesion's change between two substrates": "an error in a change of 0.68 J/m², against a bar of 0.45 and 0.60 for predicting no change"}}, "work_of_adhesion_J_per_m2": 0.72, "work_to_part_J_per_m2": 0.72, "work_to_part_before_sides_relax_J_per_m2": 0.77, "work_to_part_by_PET_MAD_J_per_m2": 0.45, "given_back_as_sides_relax_J_per_m2": {"film": 0.04, "ceramic": 0.01}, "contact_angle_degrees": 131, "metal_surface_energy_J_per_m2": 2.1, "ceramic_surface_energy_mean_of_both_faces_J_per_m2": 0.83, "first_layer_above_highest_ceramic_atom_angstrom": 2.4, "first_layer_to_nearest_ceramic_atom": {"Pd–F": {"least_angstrom": 2.31, "mean_angstrom": 2.89, "film_atoms": 6, "film_atoms_near_the_least": 3, "near_means_within_angstrom": 0.35}, "Pd–Na": {"least_angstrom": 2.89, "mean_angstrom": 2.99, "film_atoms": 6, "film_atoms_near_the_least": 5, "near_means_within_angstrom": 0.35}}, "in_the_top_angstrom_of_a_cell_of_the_bare_face": "1 F and 1 Na", "area_angstrom2": 44.3, "film_principal_strains": [0.0171, -0.041], "angle_as_laid_between_film_shortest_in_plane_bond_and_face_shortest_repeat_degrees": 35.3, "k_mesh": [5, 3, 1], "electron_barrier_with_HSE06_edges_eV": 3.87, "ceramic_HSE06_gap_on_its_mesh_eV": 8.73, "barrier_range_over_the_middle_atoms_eV": 0.14, "barrier_definition": "The bulk's HSE06 conduction edge, lined up on the electrostatic potential at the slab's middle atoms, less the slab's r²SCAN+rVV10 Fermi level. The range is the span of those atoms' line-ups. That span is between single sites of a thin, relaxed slab, and isn't the mean's error. In 173 test designs the innermost atoms alone moved the mean by at most about 0.25 eV.", "bulk_HSE06_and_r2SCAN_edges_seconds_on_16_CPUs": 4, "structure_relaxed_by_PET_MAD": {"cell_angstrom": [[3.232, 4.571, 0.0], [-6.464, 4.571, 0.0], [0.0, 0.0, 27.46]], "elements": ["F", "F", "F", "Na", "Na", "Na", "F", "F", "F", "Na", "Na", "Na", "F", "F", "F", "Na", "Na", "Na", "F", "F", "F", "Na", "Na", "Na", "F", "F", "F", "Na", "Na", "Na", "F", "F", "F", "Na", "Na", "Na", "Pd", "Pd", "Pd", "Pd", "Pd", "Pd", "Pd", "Pd", "Pd", "Pd", "Pd", "Pd", "Pd", "Pd", "Pd", "Pd", "Pd", "Pd", "Pd", "Pd", "Pd", "Pd", "Pd", "Pd"], "positions_angstrom": [[-3.232, 6.853, 5.5], [-0.0, 2.282, 5.5], [-0.0, 6.853, 5.5], [-3.231, 4.568, 5.534], [-3.231, 9.138, 5.534], [0.001, 4.568, 5.534], [-1.615, 4.569, 7.065], [-4.847, 4.569, 7.065], [1.616, 4.569, 7.065], [-1.616, 6.854, 7.053], [-4.848, 6.854, 7.053], [-1.616, 2.283, 7.053], [-3.232, 6.856, 8.72], [-0.0, 2.285, 8.72], [-3.232, 2.285, 8.72], [-3.232, 4.571, 8.72], [0.0, 0.0, 8.72], [-0.0, 4.571, 8.72], [-1.612, 4.565, 10.373], [-4.847, 4.563, 10.366], [1.626, 4.57, 10.364], [-1.618, 6.846, 10.321], [1.617, 2.282, 10.314], [-1.613, 2.284, 10.32], [-3.239, 6.831, 11.977], [0.02, 2.291, 11.979], [0.005, 6.845, 11.981], [-3.25, 4.548, 12.008], [3.237, 4.559, 12.009], [0.026, 4.57, 12.007], [-1.613, 4.556, 13.596], [-4.87, 4.488, 13.642], [1.654, 4.623, 13.635], [-1.62, 6.792, 13.502], [1.627, 2.27, 13.502], [-1.599, 2.319, 13.5], [-2.114, 8.425, 15.939], [0.007, 6.843, 16.091], [-4.374, 9.785, 15.933], [-0.479, 10.685, 16.093], [1.646, 9.121, 15.92], [-2.742, 12.072, 16.094], [-2.432, 10.222, 18.02], [-0.234, 8.751, 18.019], [1.876, 7.166, 18.018], [-4.029, 7.978, 18.015], [-1.865, 6.475, 18.016], [0.244, 4.891, 18.015], [-2.15, 8.34, 20.014], [0.005, 6.817, 20.014], [-4.305, 9.864, 20.014], [-0.534, 10.626, 20.014], [1.621, 9.102, 20.014], [-2.689, 12.149, 20.014], [-2.419, 10.245, 21.96], [-0.265, 8.721, 21.96], [1.89, 7.198, 21.96], [-4.035, 7.96, 21.96], [-1.881, 6.436, 21.96], [0.274, 4.912, 21.96]]}, "structure_relaxed_by_DFT": {"cell_angstrom": [[3.232, 4.571, 0.0], [-6.464, 4.571, 0.0], [0.0, 0.0, 27.46]], "elements": ["F", "F", "F", "Na", "Na", "Na", "F", "F", "F", "Na", "Na", "Na", "F", "F", "F", "Na", "Na", "Na", "F", "F", "F", "Na", "Na", "Na", "F", "F", "F", "Na", "Na", "Na", "F", "F", "F", "Na", "Na", "Na", "Pd", "Pd", "Pd", "Pd", "Pd", "Pd", "Pd", "Pd", "Pd", "Pd", "Pd", "Pd", "Pd", "Pd", "Pd", "Pd", "Pd", "Pd", "Pd", "Pd", "Pd", "Pd", "Pd", "Pd"], "positions_angstrom": [[-3.232, 6.853, 5.5], [-0.0, 2.282, 5.5], [-0.0, 6.853, 5.5], [-3.231, 4.568, 5.534], [-3.231, 9.138, 5.534], [0.001, 4.568, 5.534], [-1.615, 4.569, 7.065], [-4.847, 4.569, 7.065], [1.616, 4.569, 7.065], [-1.616, 6.854, 7.053], [-4.848, 6.854, 7.053], [-1.616, 2.283, 7.053], [-3.232, 6.856, 8.72], [0.0, 2.285, 8.72], [-3.232, 2.285, 8.72], [-3.232, 4.571, 8.72], [0.0, 0.0, 8.72], [0.0, 4.571, 8.72], [-1.615, 4.569, 10.354], [-4.85, 4.568, 10.344], [1.62, 4.57, 10.345], [-1.617, 6.851, 10.311], [1.617, 2.284, 10.304], [-1.613, 2.286, 10.311], [-3.236, 6.839, 11.946], [0.009, 2.295, 11.947], [0.003, 6.851, 11.95], [-3.25, 4.556, 11.984], [3.236, 4.567, 11.981], [0.022, 4.577, 11.984], [-1.614, 4.564, 13.536], [-4.873, 4.517, 13.56], [1.65, 4.614, 13.56], [-1.62, 6.814, 13.483], [1.62, 2.28, 13.471], [-1.606, 2.316, 13.486], [-2.125, 8.394, 15.895], [0.001, 6.828, 16.054], [-4.353, 9.814, 15.881], [-0.504, 10.683, 16.044], [1.619, 9.114, 15.841], [-2.736, 12.098, 16.048], [-2.444, 10.224, 17.945], [-0.246, 8.749, 17.941], [1.874, 7.184, 17.942], [-4.028, 7.988, 17.943], [-1.879, 6.461, 17.941], [0.244, 4.899, 17.941], [-2.157, 8.345, 19.915], [-0.002, 6.822, 19.915], [-4.312, 9.869, 19.915], [-0.541, 10.631, 19.915], [1.614, 9.107, 19.915], [-2.696, 12.154, 19.915], [-2.426, 10.25, 21.86], [-0.272, 8.726, 21.86], [1.883, 7.203, 21.86], [-4.042, 7.964, 21.86], [-1.888, 6.441, 21.86], [0.267, 4.917, 21.86]]}, "run_times": ["search of a film's placings with PET-MAD (60 atoms): 39 s on 16 vCPUs (AMD EPYC).", "r²SCAN+rVV10 relaxation of a slab, 5 runs (24 to 60 atoms): 38 to 130 s each on 16 vCPUs (AMD EPYC).", "r²SCAN+rVV10 levels of a slab (60 atoms): 53 s on 16 vCPUs (AMD EPYC)."]}